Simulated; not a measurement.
{"formula": "S2BrCl", "space_group": "P1", "property": "Bader charges", "method": {"name": "r²SCAN+rVV10, with Bader's analysis of the density", "program": "our DFT code", "known_error": "In our tests on over 100 crystals, our DFT code's and VASP's mean charges of an element differed by 0.01 e in the median, and by about 0.3 e at most, in perchlorates, where our DFT code's match a calculation with all the electrons."}, "notes": ["Sites are numbered by element in the order of the structure's list, and are given only where an element's atoms differ by 0.05 e or more.", "A Bader charge is not an oxidation state: in a salt it's usually smaller, and in an alloy it also counts how the atoms share the space.", "Our own script averages the atoms' charges, and gives any maximum of the density on a bond between two like atoms of a non-metal or metalloid to those atoms.", "The remaining notes are on the crystal's structure and ground state.", "In a crystal of molecules, the gap in r²SCAN+rVV10 was typically 35 to 45% narrower than by G₀W₀ in our tests."], "caution": "The crystal's structure or ground state is in some doubt; see the notes after the results.", "structure": {"cell": {"a": 4.081, "b": 7.398, "c": 7.911, "alpha": 89.05, "beta": 83.23, "gamma": 89.24}, "sites": [["S", "1a", 0, 0, 0], ["S", "1a", 0.149, 0.5501, 0.6596], ["S", "1a", 0.4522, 0.6855, 0.5013], ["S", "1a", 0.6876, 0.1467, 0.1416], ["Br", "1a", 0.5544, 0.9564, 0.6102], ["Br", "1a", 0.9427, 0.3134, 0.3288], ["Cl", "1a", 0.0527, 0.7476, 0.1168], ["Cl", "1a", 0.4045, 0.3913, 0.8272]], "relaxed_in": "r²SCAN+rVV10", "starting_structure": "a calculated one from the Alexandria database"}, "values": {"mean_charges_e": {"S": 0.2, "Br": -0.14, "Cl": -0.27}, "charges_of_unlike_sites_e": {"S1": 0.27, "S2": 0.26, "S3": 0.15, "S4": 0.14}, "mean_basin_volumes_Å3": {"S": 24.0, "Br": 36.6, "Cl": 32.1}}, "ground_state": {"method": "r²SCAN+rVV10", "program": "our DFT code", "energy_above_hull_meV_per_atom": 25, "magnetic_order": "none"}, "notes_on_the_results": {"notes": ["The remaining notes are on the crystal's structure and ground state.", "The crystal's relaxation moved far from the starting structure."]}, "run_times": {"this_property": ["Our DFT code, r²SCAN+rVV10 single point with Bader charges (8 atoms, 180 k-points): 16 s on 16 vCPUs (Intel Xeon)."]}}